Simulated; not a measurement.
{"formula": "TaC2H6SeCl5", "space_group": "Cmc2_1", "property": "band gap under pressure", "method": {"name": "r²SCAN+rVV10, from cells of slightly less and more volume with the shape and atoms relaxed, at 0 K", "program": "dft", "known_error": "In our tests of r²SCAN on nine mostly stiff crystals without moments, the gap's dE/d ln V was on average 1.0 eV from the measured one and its dE/dP 7 meV per GPa, though a soft crystal's error per GPa can be many times that."}, "notes": ["Its molecules, chains or layers are only weakly bound to one another, so the modulus, and any slope per GPa, is rough.", "The slopes leave out spin–orbit coupling, which can change them.", "The remaining notes are on the crystal's structure and ground state.", "In a crystal of molecules, the gap in r²SCAN+rVV10 was typically 35 to 45% narrower than by G₀W₀ in our tests."], "caution": "Some of these results are doubtful; see the notes after them.", "values": {"gap_slope_with_pressure_meV_per_GPa": -80.2, "gap_slope_with_log_volume_eV": 0.87, "least_direct_gap_slope_with_log_volume_eV": 0.87, "hydrostatic_bulk_modulus_GPa": 10.8}, "structure": {"cell": {"a": 7.995, "b": 11.837, "c": 10.759}, "sites": [["Ta", "4a", 0, 0.2072, 0], ["C", "8b", 0.1803, 0.4459, 0.1929], ["H", "8b", 0.1723, 0.4709, 0.7352], ["H", "8b", 0.1639, 0.3788, 0.261], ["H", "8b", 0.2023, 0.0639, 0.6433], ["Se", "4a", 0, 0.4359, 0.0716], ["Cl", "4a", 0, 0.0193, 0.9454], ["Cl", "4a", 0, 0.1736, 0.2131], ["Cl", "4a", 0, 0.277, 0.7966], ["Cl", "8b", 0.2115, 0.269, 0.5032]], "relaxed_in": "r²SCAN+rVV10", "starting_structure": "a calculated one from the Materials Project"}, "ground_state": {"method": "r²SCAN+rVV10", "program": "dft", "energy_above_hull_meV_per_atom": 19, "band_gap_eV": 2.49, "band_gap_with_spin_orbit_eV": 2.39, "magnetic_order": "none"}, "notes_on_the_results": {"notes": ["With 2% less and more volume (steps of 0.02 in ln V), and the shape and atoms relaxed, the pressure changes by +0.24 and −0.20 GPa, which is a bulk modulus of 10.8 GPa. Each 1% of volume changes a by 0.28%, b by 0.35% and c by 0.38%.", "The r²SCAN+rVV10 gap changes by −17 meV when squeezed and by +18 meV when stretched, so dE/d ln V is 0.87 eV and dE/dP is −80.2 meV per GPa.", "The gap stays direct, so the least direct gap has nearly the same slope.", "Its elastic constants didn't settle whether the structure is mechanically stable, and these results are for it with its symmetry kept.", "A slope of under 1 eV in the volume is within the method's error, so even its sign is unsure."]}, "run_times": {"this_property": ["r²SCAN+rVV10 relaxation in a fixed cell, 8 runs (30 atoms, 96 k-points): from 11 s (1 step) to 46 s (3 steps) on 16 vCPUs, summing to 4.2 min.", "r²SCAN+rVV10 single point with band energies, 3 runs (30 atoms, 24 k-points, bands at 28 k-points): 9 to 21 s each on 16 vCPUs, summing to 39 s.", "Together these used 77 vCPU-minutes."]}}